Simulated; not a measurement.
{"formula": "Ba2TiO3F", "space_group": "P4/nmm", "property": "refractive index and optical absorption", "method": {"name": "r²SCAN+U by independent particles, moved to HSE06's gap, without excitons, local fields, phonons or spin–orbit coupling", "program": "dft", "known_error": "We have no test on magnets, and in our tests on 54 other crystals with direct gaps over 1.2 eV, it missed the refractive index measured below the gap by 3% on average."}, "notes": ["In a magnet one shift for all transitions is crude, and those within an ion's own shell, which colour many such crystals, are missing.", "HSE06 can hold up moments and open a false gap in a compound that is really a metal, as many with one d electron or a mixed valence are.", "The onsets share the error of HSE06's gap. In our tests on seven magnetic oxides of Ti or V, HSE06's gap was 0.9 to 2.2 eV wider than the measured one.", "The remaining notes are on the crystal's structure and ground state.", "r²SCAN+U can choose the wrong magnetic order, or give one to a crystal that really has none.", "A U can give moments to a compound with one d electron that really has none, as it does the metal SrVO₃, and VO₂, whose ions really pair."], "caution": "Some of these results are doubtful; see the notes after them.", "structure": {"origin_choice": 2, "cell": {"a": 4.056, "c": 13.766}, "sites": [["Ba", "2c", 0.25, 0.25, 0.1017], ["Ba", "2c", 0.25, 0.25, 0.3787], ["Ti", "2c", 0.25, 0.25, 0.7638], ["O", "2c", 0.25, 0.25, 0.9083], ["O", "4f", 0.75, 0.25, 0.2544], ["F", "2c", 0.25, 0.25, 0.5798]], "relaxed_in": "r²SCAN+U (U = 1.4 eV on Ti)", "starting_structure": "a calculated one from the Open Quantum Materials Database"}, "values": {"refractive_index_at_long_wavelengths": 1.98, "electronic_permittivity": 3.93, "refractive_index_at_589_nm": 2.13, "refractive_index_at_589_nm_by_polarisation": {"across c": 2.1, "along c": 2.2}, "birefringence_at_long_wavelengths": 0.01, "birefringence_at_589_nm": 0.101, "abbe_number": null, "onset_of_direct_absorption_at_1_per_μm_eV": 2.16, "onset_above_band_gap_eV": 0.46, "onset_of_direct_absorption_at_10_per_μm_eV": 5.37, "direct_absorption_at_589_nm_per_μm": 0.67, "efficiency_of_an_ideal_solar_cell_0.5_μm_thick_by_direct_absorption_percent": 15.9}, "ground_state": {"method": "r²SCAN+U", "program": "dft", "energy_above_hull_meV_per_atom": 38, "magnetic_order": "antiferromagnetic", "kind_of_order_is_decided_in_this_method": false}, "notes_on_the_results": {"notes": ["Those differ slightly, which adds to the error of any difference between the runs, and can by itself fail a check.", "Every transition is moved up by 0.83 eV, which makes the least direct gap 1.70 eV, as in HSE06. That is also its band gap. The spectrum's run in the DFT code moved the transitions up by 0.71 eV, and our own script moved them from there to HSE06's direct gap, keeping their dipoles and finding the change in ε₁ by the Kramers–Kronig relation.", "The transition across r²SCAN+U's least direct gap is forbidden or nearly so: its Kane energy 2|p|²/m is under 0.01 eV. No transition at that point up to 3.0 eV higher has a mean Kane energy of 1 eV.", "Direct absorption that is under 1 per μm, but can still matter in a thick piece, begins at the least direct gap of 1.70 eV.", "The polarisations' onsets lie close together: their spread, from where one reaches 1 per μm to where all do, is 0.03 eV.", "Up to 9 eV, the mean ε₂, smoothed by 0.1 eV, has peaks of 0.80 at 2.4 eV, 0.82 at 2.9 eV, 0.45 at 4.0 eV and 3.4 at 6.9 eV.", "Light of 589 nm lies above the direct gap, so the index there is the real part of a complex one, which we haven't tested and which can change fast with the wavelength. The mean index doesn't rise from 656 nm to 486, where it is 2.08 and 1.96, so it has no Abbe number.", "The mean indices, the absorption, its onsets and the efficiency are from n and k averaged over the three principal polarisations, whose permittivities are the eigenvalues of the complex tensor. The electronic permittivity is the mean of those eigenvalues in the static limit, and so needn't be the mean index squared. At 589 nm the three polarisations have indices of 2.10, 2.10 and 2.20, and coefficients 4πk/λ of 0.72, 0.68 and 0.62 per μm. Where the polarisations differ much, a real film or powder can be far from their mean, depending on its grains' size and orientation.", "Sunlight (AM1.5G) offers 22.6 mA/cm² above the band gap of 1.70 eV, of which a film 500 nm thick on a mirror, with no reflection at its front, absorbs 12.5. With only the radiative loss of a perfect absorber with that gap, a film's efficiency would be 15.9%.", "The order of its spins splits polarisations that the given structure makes alike, so the spread of the onsets is unsure, and the birefringence may owe something to that order.", "The HSE06 gap to which the spectrum is moved is itself unsure. Another state of the electrons lies only 1.9 meV per atom above the one that is taken, and has a gap of about 1.6 eV, so the shift hangs on a very small difference in energy.", "The remaining notes are on the crystal's structure and ground state.", "The lowest calculated mixture of competing phases rests on the fitted energy of Ti, with which that metal's compounds are usually off by 0.1 eV for each of its atoms, and seldom by over 0.3. Alloys and other metal-rich compounds of Ti are left out in r²SCAN+U, and one of them might lower the mixture.", "The magnetic order is undecided, since the lowest states are too close to rank with confidence.", "The gap depends on the order: in r²SCAN+U and on the same k-points, another state, with a net moment of 1.0 μB per formula unit, has a gap that is 0.63 eV narrower."]}, "run_times": {"this_property": ["HSE06 single point with band energies (28 atoms, 16 k-points, bands at 4 k-points, spin-polarised): 61 s on 16 vCPUs (AMD EPYC).", "PBEsol+U single point (28 atoms, 8 k-points, spin-polarised): 39 s on 4 vCPUs (Intel Xeon).", "PBEsol+U single point (28 atoms, 8 k-points, spin-polarised): 8 s on 16 vCPUs (Intel Xeon).", "PBEsol+U search for the lowest filling of the orbitals (28 atoms, 8 k-points, spin-polarised, light settings): 9.2 min on 4 vCPUs (Intel Xeon).", "HSE06 single point with band energies (28 atoms, 16 k-points, bands at 4 k-points, spin-polarised): 15 min on 16 vCPUs (Intel Xeon).", "r²SCAN+U single point with independent-particle optics (28 atoms, 100 k-points, 50-point k-mesh for the optics, 267 bands, k·p interpolation between the k-points, spin-polarised): 2.5 min on 16 vCPUs (AMD EPYC).", "r²SCAN+U single point with independent-particle optics (28 atoms, 100 k-points, 1 k-point for the optics, 97 empty bands, spin-polarised): 2.3 min on 16 vCPUs (AMD EPYC).", "Together these used 6.3 vCPU-hours.", "Of these, the runs added for a hybrid functional (methods run: HSE06, PBEsol+U) used 5.0 vCPU-hours.", "Of these, the runs added for an absorption spectrum (methods run: r²SCAN+U) used 76 vCPU-minutes.", "A calculation may also rest on runs that weren't added for it."]}}